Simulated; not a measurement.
{"formula": "Mn3Co8Si5", "space_group": "Pm-3m", "property": "phonon spectrum", "method": {"name": "harmonic phonons by finite displacements in r²SCAN", "program": "The DFT code for the forces and phonopy 4.13 for the interpolation, with our own scripts for the force constants and sums", "known_error": "In our tests on crystals that r²SCAN makes magnetic metals, the highest optical frequency at Γ, without any longitudinal shift, was typically 4% from the measured one and at worst 19% (12 crystals), but it gave a stable ferromagnet (hcp Co) a large imaginary mode in two programs."}, "notes": ["The force constants are from frozen waves at 4 distinct wavevectors, on a superlattice that is at least 11 Å across.", "The electrons are smeared by 0.15 eV, which weakens any anomaly that comes from the Fermi surface.", "The sums over the modes are given whether or not the crystal survives to each temperature, and leave out anharmonicity, thermal expansion, the electrons' part and the spins' part.", "The k-points can move a metal's low modes far: in our tests a denser mesh raised one by half in one metal, and made a large imaginary one real in another.", "An instability that the Fermi surface causes between the calculated wavevectors could be missed, as could a weak one to a uniform strain.", "The Debye temperature is that of a Debye spectrum with the same mean frequency, and can lie far from the usual one, which rests on the sound waves.", "The dispersion's lines are in the reciprocal axes of the conventional cell, and run from Γ up to the wave that doubles the primitive cell. A point with * is interpolated, which is least sure for the lowest branches, and can make a real mode imaginary.", "The remaining notes are on the crystal's structure and ground state.", "r²SCAN puts the magnetic metals Cr, Fe and Co too low in energy beside many of their compounds, so one that has been made can seem unstable, most of all where that element is among its competing phases.", "r²SCAN can give a metal moments that are too large, or that the real one lacks, and can choose the wrong order."], "structure": {"cell": {"a": 5.571}, "sites": [["Mn", "3c", 0, 0.5, 0.5], ["Co", "8g", 0.2446, 0.2446, 0.2446], ["Si", "1a", 0, 0, 0], ["Si", "1b", 0.5, 0.5, 0.5], ["Si", "3d", 0.5, 0, 0]], "relaxed_in": "r²SCAN", "starting_structure": "a calculated one, made by putting other elements into a structure from the Materials Project or the Crystallography Open Database and relaxing it with the learned potential PET-OMat"}, "values": {"has_imaginary_modes": false, "highest_frequency_cm-1": 406, "optical_frequencies_at_gamma_cm-1": [186, 186, 186, 190, 190, 190, 195, 195, 195, 206, 225, 225, 225, 235, 235, 245, 245, 245, 273, 273, 274, 275, 275, 275, 279, 279, 279, 282, 282, 282, 310, 310, 310, 318, 318, 318, 362, 362, 362, 371, 371, 371, 406, 406, 406], "frequencies_at_zone_boundary_cm-1": {"M": [116, 134, 134, 140, 157, 157, 167, 180, 192, 204, 207, 217, 217, 219, 219, 224, 231, 231, 232, 239, 249, 249, 256, 258, 277, 282, 290, 291, 291, 293, 293, 309, 310, 319, 319, 319, 326, 341, 341, 350, 356, 356, 357, 359, 359, 376, 376, 378], "X": [129, 129, 131, 131, 174, 185, 185, 191, 199, 202, 202, 207, 222, 222, 223, 223, 223, 231, 232, 232, 234, 237, 245, 263, 263, 263, 274, 280, 280, 292, 299, 299, 315, 315, 326, 330, 330, 331, 340, 348, 356, 356, 365, 365, 373, 390, 390, 397], "R": [147, 147, 156, 156, 156, 171, 171, 171, 189, 189, 189, 198, 198, 198, 212, 214, 214, 248, 248, 248, 252, 252, 252, 253, 287, 303, 303, 303, 304, 304, 304, 305, 305, 317, 317, 317, 341, 341, 341, 345, 345, 349, 349, 349, 354, 354, 354, 354]}, "dispersion_cm-1": {"(ζ, 0, 0)": {"ζ = 0": [0, 0, 0, 186, 186, 186, 190, 190, 190, 195, 195, 195, 206, 225, 225, 225, 235, 235, 245, 245, 245, 273, 273, 274, 275, 275, 275, 279, 279, 279, 282, 282, 282, 309, 309, 309, 318, 318, 318, 362, 362, 362, 371, 371, 371, 406, 406, 406], "ζ = 1/4*": [68, 68, 100, 175, 175, 187, 187, 191, 197, 197, 203, 203, 206, 222, 222, 224, 236, 239, 240, 247, 251, 251, 251, 257, 257, 265, 270, 281, 281, 292, 292, 297, 308, 312, 315, 315, 321, 321, 338, 358, 359, 359, 363, 368, 368, 398, 398, 405], "ζ = 1/2": [129, 129, 131, 131, 174, 185, 185, 191, 199, 202, 202, 207, 222, 222, 223, 223, 223, 231, 232, 232, 234, 237, 245, 263, 263, 263, 274, 280, 280, 292, 299, 299, 315, 315, 326, 330, 330, 331, 340, 348, 356, 356, 365, 365, 373, 390, 390, 397]}, "(ζ, ζ, 0)": {"ζ = 0": [0, 0, 0, 186, 186, 186, 190, 190, 190, 195, 195, 195, 206, 225, 225, 225, 235, 235, 245, 245, 245, 273, 273, 274, 275, 275, 275, 279, 279, 279, 282, 282, 282, 309, 309, 309, 318, 318, 318, 362, 362, 362, 371, 371, 371, 406, 406, 406], "ζ = 1/4*": [75, 94, 144, 168, 170, 173, 177, 182, 195, 195, 206, 209, 213, 218, 222, 224, 232, 235, 239, 243, 243, 251, 252, 261, 264, 267, 268, 284, 289, 291, 298, 303, 312, 312, 314, 320, 325, 330, 338, 355, 356, 358, 361, 361, 365, 392, 394, 399], "ζ = 1/2": [116, 134, 134, 140, 157, 157, 167, 180, 192, 204, 207, 217, 217, 219, 219, 224, 231, 231, 232, 239, 249, 249, 256, 258, 277, 282, 290, 291, 291, 293, 293, 309, 310, 319, 319, 319, 326, 341, 341, 350, 356, 356, 357, 359, 359, 376, 376, 378]}, "(ζ, ζ, ζ)": {"ζ = 0": [0, 0, 0, 186, 186, 186, 190, 190, 190, 195, 195, 195, 206, 225, 225, 225, 235, 235, 245, 245, 245, 273, 273, 274, 275, 275, 275, 279, 279, 279, 282, 282, 282, 309, 309, 309, 318, 318, 318, 362, 362, 362, 371, 371, 371, 406, 406, 406], "ζ = 1/4*": [98, 98, 166, 166, 169, 169, 171, 178, 183, 202, 204, 204, 208, 210, 228, 228, 233, 233, 233, 245, 245, 250, 250, 250, 271, 271, 274, 296, 296, 296, 305, 305, 305, 316, 316, 320, 328, 328, 337, 353, 353, 356, 358, 358, 359, 388, 390, 390], "ζ = 1/2": [147, 147, 156, 156, 156, 171, 171, 171, 189, 189, 189, 198, 198, 198, 212, 214, 214, 248, 248, 248, 252, 252, 252, 253, 287, 303, 303, 303, 304, 304, 304, 305, 305, 317, 317, 317, 341, 341, 341, 345, 345, 349, 349, 349, 354, 354, 354, 354]}}, "density_of_states": {"bin_width_cm-1": 25, "percent_of_modes": [0, 0, 0, 1, 2, 3, 6, 8, 12, 13, 8, 10, 12, 7, 12, 5, 1]}, "mean_frequency_cm-1": 264, "mean_frequency_by_element_cm-1": {"Mn": 257, "Co": 234, "Si": 317}, "debye_temperature_of_the_mean_frequency_K": 507, "widest_gap_cm-1": 0, "zero_point_energy_meV_per_atom": 49.2, "vibrational_free_energy_meV_per_atom": {"50 K": 49, "100 K": 48, "200 K": 39, "298 K": 21, "600 K": -75, "1000 K": -261}, "vibrational_entropy_J_per_K_mol_atoms": {"50 K": 0.5, "100 K": 4.0, "200 K": 13.7, "298 K": 21.8, "600 K": 37.9, "1000 K": 50.4}, "isochoric_heat_capacity_J_per_K_mol_atoms": {"50 K": 1.8, "100 K": 9.2, "200 K": 18.5, "298 K": 21.7, "600 K": 24.1, "1000 K": 24.6}, "isochoric_specific_heat_at_298_K_J_per_g_K": 0.446, "mean_on_site_force_constant_N_per_m": {"Mn": 231, "Co": 204, "Si": 173}, "rms_displacement_along_one_axis_at_298_K_Å": {"Mn": 0.057, "Co": 0.058, "Si": 0.062}, "rms_displacement_along_one_axis_at_0_K_Å": {"Mn": 0.037, "Co": 0.037, "Si": 0.045}}, "ground_state": {"method": "r²SCAN", "program": "dft", "energy_above_hull_meV_per_atom": 5, "magnetic_order": "ferromagnetic"}, "notes_on_the_results": {"notes": ["The zone's boundary is listed only where a wave doubles the cell. The softest mode there has 60% of its kinetic energy on Co, 30% on Mn and 10% on Si. Mn moves furthest.", "The spectrum has no gap wider than 6 cm⁻¹.", "The forces are those of its calculated ferromagnetic order at 0 K."]}, "run_times": {"this_property": ["r²SCAN single point, 18 runs (spin-polarised): from 15 s (16 atoms, 864 k-points) to 20 min (32 atoms, 432 k-points) on 16 vCPUs, summing to 2.6 h.", "phonopy, phonon spectrum and thermal properties from given force constants (16 atoms): 2 s on 4 vCPUs (AMD EPYC).", "phonopy, phonon density of states from given force constants (16 atoms): 2 s on 4 vCPUs (AMD EPYC).", "phonopy, phonon dispersion from given force constants (16 atoms): 2 s on 4 vCPUs (AMD EPYC).", "Together these used 41 vCPU-hours."]}}